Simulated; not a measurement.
{"formula": "Tl3Sc2SbSe6", "space_group": "C2/m", "property": "Bader charges", "method": {"name": "r²SCAN+rVV10, with Bader's analysis of the density", "program": "our DFT code", "known_error": "In our tests on over 100 crystals, our DFT code's and VASP's mean charges of an element differed by 0.01 e in the median, and by about 0.3 e at most, in perchlorates, where our DFT code's match a calculation with all the electrons."}, "notes": ["A Bader charge is not an oxidation state: in a salt it's usually smaller, and in an alloy it also counts how the atoms share the space.", "Our own script averages the atoms' charges, and gives any maximum of the density on a bond between two like atoms of a non-metal or metalloid to those atoms.", "The values leave out spin–orbit coupling.", "The remaining notes are on the crystal's structure and ground state.", "Without spin–orbit coupling, a narrow gap in r²SCAN+rVV10 of a compound of Sb, Te, Hg or Tl can be too wide as well as too narrow.", "With spin–orbit coupling a gap in r²SCAN+rVV10 is usually too narrow, so it needn't be nearer the real one than the gap without."], "values": {"mean_charges_e": {"Tl": 0.56, "Sc": 1.79, "Sb": 1.08, "Se": -1.06}, "mean_basin_volumes_Å3": {"Tl": 29.5, "Sc": 11.1, "Sb": 21.4, "Se": 31.1}}, "structure": {"cell": {"a": 6.956, "b": 12.041, "c": 7.954, "beta": 106.92}, "sites": [["Tl", "2a", 0, 0, 0], ["Tl", "4g", 0, 0.3369, 0], ["Sc", "4h", 0, 0.1671, 0.5], ["Sb", "2d", 0, 0.5, 0.5], ["Se", "4i", 0.2196, 0, 0.6977], ["Se", "8j", 0.2397, 0.327, 0.7]], "relaxed_in": "r²SCAN+rVV10", "starting_structure": "a calculated one from the Alexandria database"}, "ground_state": {"method": "r²SCAN+rVV10", "program": "our DFT code", "energy_above_hull_meV_per_atom": 0, "magnetic_order": "none"}, "run_times": {"this_property": ["Our DFT code, r²SCAN+rVV10 single point with Bader charges (12 atoms, 135 k-points): 9 s on 16 vCPUs (AMD EPYC)."]}}